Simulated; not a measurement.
{"material": "amorphous AlTaO₄ on monolayer WS₂", "family": "amorphous insulators on monolayer channels", "design": {"channel": "WS2", "host": "Ta", "guest": "Al", "share": 0.5, "nitrogen": 0}, "what": "one periodic stack of amorphous AlTaO₄ and monolayer WS₂, with two interfaces", "formula": "Al20Ta20W12H8O84S24", "method": "A stack is periodic, with one perfect trigonal prismatic sheet of 12 formula units between the two faces of a film of the insulator. The film was melted and quenched alone by the learned potential PET-MAD, with every mass set to 25 u, and four hydrogens on each face, which extra anions balance (two H₂O in an oxide). Restraints kept it within 21 Å, the anions apart, and each hydrogen on an anion near its face. That potential, with D3's dispersion, laid the sheet on the film and set the stack's height. Then r²SCAN+rVV10 relaxed its atoms for up to about eight steps at Γ, and r²SCAN at one other k-point lined up the sheet and the film's middle by the potentials at their atoms. The insulator's edges are medians over 6 cells of the glass alone, which PET-MAD quenched and r²SCAN relaxed. They are from PBE0 with 1/ε∞ of exact exchange, in one snapshot of PET-MAD's zero-point and 300 K vibrations. The sheet is cut from the 2H crystal, as r²SCAN+rVV10 relaxes that. Its edges are the free sheet's in HSE06, each moved as spin–orbit coupling moves r²SCAN's. The code is our DFT code, but for the crystal, the spin–orbit shifts and the glass's ε∞, which are VASP's.", "check_against_measurements": {"summary": "This method failed its check, against 20 barriers for holes by photoemission on MoS₂ and WS₂ of one or more layers. A change of insulator was 1.31 eV off (root mean square), where 0.5 was allowed and predicting no change gives 1.28. The values were 1.0 eV off, and the worst, one each of TiO₂ and ZnO, 2.5 eV. Three changes of channel on silica were 0.95 eV off, against 0.57. Six conduction edges by internal photoemission were from 0.4 eV too low to 1.4 eV too high. These figures are from before hydrogen was tethered to the anions in the melt. The channel's gap, which the barrier for electrons subtracts, is unchecked, as are the density, the permittivity and the bonds.", "properties": {}}, "caveats": ["The barriers rest on the dipoles of the film's faces, which the potential and the assumed amount of hydrogen set, and the standard errors leave that out. The potential feels no long-range field, and nothing keeps a film unpolarised. So a stack's barriers are for the film's middle, between faces whose own can differ by 2 eV. An insulator that is grown on a sheet may meet it quite differently, and its screening of the sheet's gap isn't included.", "A stack has a gap if r²SCAN gives it over 0.3 eV at its one k-point. The others are averaged in, and the mean is unsound if they are the majority.", "By our own rule, a cell is partly crystallised if its cations' strongest Bragg peak is over half a perfect crystal's. Glassy ones have 0.15 to 0.4 of it, and some lie between.", "The hybrid's gaps of these glasses can miss those of real films by about 2 eV either way. Silica's is 9.9 eV against a measured 8.9 (Afanas'ev and Stesmans, 2000).", "The quick quench leaves defects in some films, such as molecules of water, or silicon with under four anions."], "against_photoemission": "This very pair wasn't compared. In the check's Al₂O₃ on monolayer WS₂, the barrier for holes is 0.32 eV above one group's measured value. This design may miss by another amount.", "this_stack": {"electron_barrier_ev": 1.107, "hole_barrier_ev": 3.165, "r2scan_gap_at_one_k_point_ev": 2.411}, "mean_of_all_stacks": {"electron_barrier_ev": 1.162, "hole_barrier_ev": 3.11, "percent_with_a_gap": 100.0}, "partly_crystallised": false, "strongest_bragg_peak_of_the_cations": 0.181, "closest_pair_across_without_hydrogen": {"atoms": "S–O", "angstrom": 3.0}, "hydrogens_on_no_anion": 0, "oxygens_with_two_or_more_hydrogens": 1, "quench_ps": 14.4, "structure_from_learned_potential": {"lattice_angstrom": [[10.97, 0.0, 0.0], [-5.485, 9.5, 0.0], [0.0, 0.0, 28.469]], "sites_fractional": [["W", 0.1779, 0.6738, 0.0567], ["S", 0.8441, 0.3414, 0.0022], ["S", 0.8437, 0.34, 0.1121], ["W", 0.3445, 0.0069, 0.0564], ["S", 0.0105, 0.6733, 0.0021], ["S", 0.0124, 0.6759, 0.1117], ["W", 0.1773, 0.1744, 0.0566], ["S", 0.8433, 0.8398, 0.0021], ["S", 0.8449, 0.8414, 0.1116], ["W", 0.3434, 0.5062, 0.0571], ["S", 0.0107, 0.1742, 0.0019], ["S", 0.0108, 0.174, 0.1115], ["W", 0.5102, 0.8403, 0.0565], ["S", 0.1778, 0.5066, 0.002], ["S", 0.1774, 0.5075, 0.1117], ["W", 0.5115, 0.3408, 0.0572], ["S", 0.1778, 0.0077, 0.0017], ["S", 0.1772, 0.0076, 0.1104], ["W", 0.6781, 0.6737, 0.0574], ["S", 0.3449, 0.3407, 0.0023], ["S", 0.3439, 0.3397, 0.1119], ["W", 0.8435, 0.0073, 0.0567], ["S", 0.511, 0.6721, 0.0025], ["S", 0.5103, 0.6738, 0.1116], ["W", 0.6776, 0.1741, 0.0568], ["S", 0.344, 0.8402, 0.0015], ["S", 0.3443, 0.8412, 0.1113], ["W", 0.8449, 0.5073, 0.0576], ["S", 0.5112, 0.175, 0.0019], ["S", 0.5102, 0.1732, 0.1115], ["W", 0.0106, 0.8404, 0.0565], ["S", 0.6797, 0.5082, 0.0035], ["S", 0.6772, 0.5071, 0.1125], ["W", 0.0103, 0.3407, 0.0569], ["S", 0.677, 0.0072, 0.0018], ["S", 0.6764, 0.0068, 0.1115], ["O", 0.6631, 0.8557, 0.7583], ["Al", 0.2018, 0.7456, 0.3958], ["Al", 0.8, 0.5665, 0.5798], ["O", 0.0896, 0.5787, 0.3707], ["O", 0.9991, 0.2758, 0.3597], ["Ta", 0.353, 0.8794, 0.556], ["O", 0.9517, 0.6691, 0.6116], ["O", 0.5298, 0.111, 0.3886], ["O", 0.5598, 0.3361, 0.2295], ["O", 0.5448, 0.432, 0.6474], ["Ta", 0.9864, 0.0888, 0.3711], ["O", 0.4131, 0.521, 0.8095], ["O", 0.3971, 0.0903, 0.2862], ["O", 0.5433, 0.2868, 0.4564], ["O", 0.333, 0.4654, 0.5681], ["O", 0.6579, 0.833, 0.5091], ["O", 0.8343, 0.4687, 0.7406], ["O", 0.2978, 0.8446, 0.6216], ["Ta", 0.7302, 0.2966, 0.7785], ["O", 0.8535, 0.6231, 0.3473], ["O", 0.1133, 0.3158, 0.4963], ["O", 0.0057, 0.3736, 0.5678], ["Ta", 0.4404, 0.0053, 0.3348], ["O", 0.3907, 0.0423, 0.5253], ["Ta", 0.3188, 0.334, 0.3275], ["O", 0.841, 0.192, 0.4398], ["Al", 0.1985, 0.2632, 0.4544], ["O", 0.5496, 0.5427, 0.4903], ["O", 0.6022, 0.5275, 0.3999], ["Al", 0.5699, 0.3094, 0.6144], ["O", 0.9386, 0.4121, 0.3075], ["Ta", 0.7502, 0.7214, 0.5044], ["Al", 0.4826, 0.413, 0.4415], ["O", 0.9285, 0.8523, 0.773], ["O", 0.2753, 0.9692, 0.7961], ["O", 0.9698, 0.1398, 0.6958], ["Al", 0.5927, 0.0541, 0.6332], ["O", 0.6668, 0.5947, 0.7351], ["O", 0.3961, 0.2768, 0.8372], ["O", 0.0796, 0.408, 0.754], ["O", 0.6299, 0.8304, 0.4078], ["Ta", 0.1114, 0.8202, 0.6352], ["O", 0.2599, 0.8815, 0.356], ["O", 0.0325, 0.2065, 0.8015], ["O", 0.3523, 0.7611, 0.4229], ["O", 0.5056, 0.145, 0.6361], ["Al", 0.6477, 0.8782, 0.3457], ["O", 0.7919, 0.056, 0.3434], ["O", 0.7581, 0.4002, 0.6022], ["Al", 0.1587, 0.3493, 0.5585], ["O", 0.5802, 0.0266, 0.4631], ["O", 0.4846, 0.6475, 0.6912], ["Al", 0.7093, 0.9534, 0.5591], ["O", 0.3304, 0.2735, 0.4902], ["Al", 0.4401, 0.2139, 0.5098], ["O", 0.3157, 0.0118, 0.1989], ["O", 0.5428, 0.1572, 0.7891], ["Al", 0.3284, 0.5824, 0.8491], ["O", 0.5566, 0.954, 0.5813], ["O", 0.0361, 0.9356, 0.6535], ["O", 0.444, 0.5769, 0.8923], ["O", 0.826, 0.112, 0.5333], ["O", 0.6609, 0.7345, 0.3269], ["Ta", 0.4909, 0.4814, 0.7013], ["O", 0.8096, 0.7377, 0.4443], ["Ta", 0.911, 0.2745, 0.4984], ["O", 0.811, 0.9399, 0.6043], ["O", 0.2798, 0.3732, 0.7003], ["Ta", 0.7479, 0.6921, 0.3754], ["Ta", 0.5179, 0.8402, 0.4571], ["O", 0.9117, 0.8719, 0.5336], ["O", 0.1647, 0.7243, 0.5396], ["O", 0.016, 0.4847, 0.4746], ["Al", 0.1019, 0.4469, 0.3371], ["Al", 0.5511, 0.2629, 0.2841], ["Ta", 0.7453, 0.7495, 0.7767], ["O", 0.4722, 0.3204, 0.7404], ["O", 0.9037, 0.8967, 0.3687], ["O", 0.5077, 0.8855, 0.3207], ["Al", 0.9077, 0.5045, 0.3533], ["O", 0.1056, 0.6434, 0.7821], ["Ta", 0.0331, 0.6491, 0.4926], ["Ta", 0.1197, 0.2521, 0.7337], ["O", 0.7804, 0.1802, 0.6357], ["Ta", 0.0003, 0.9882, 0.5907], ["O", 0.6949, 0.6654, 0.8385], ["Ta", 0.3729, 0.174, 0.784], ["O", 0.6223, 0.9629, 0.6795], ["O", 0.5054, 0.3254, 0.5592], ["O", 0.0974, 0.718, 0.6945], ["O", 0.8575, 0.321, 0.8247], ["O", 0.7517, 0.3033, 0.4974], ["O", 0.6577, 0.1969, 0.3058], ["O", 0.7882, 0.3458, 0.3845], ["O", 0.1986, 0.1464, 0.7565], ["Al", 0.4878, 0.4803, 0.5495], ["O", 0.3064, 0.3177, 0.2613], ["O", 0.1449, 0.9325, 0.5785], ["Ta", 0.0189, 0.5379, 0.721], ["O", 0.5542, 0.4351, 0.9125], ["Al", 0.5332, 0.812, 0.7149], ["O", 0.0539, 0.1149, 0.4314], ["O", 0.3846, 0.8128, 0.7377], ["O", 0.6759, 0.4272, 0.823], ["Ta", 0.2807, 0.8021, 0.789], ["O", 0.8538, 0.6024, 0.5191], ["O", 0.101, 0.1789, 0.5829], ["Al", 0.8922, 0.3528, 0.6148], ["Al", 0.8179, 0.2354, 0.3339], ["Al", 0.7972, 0.1076, 0.6897], ["O", 0.3591, 0.7538, 0.8378], ["O", 0.4958, 0.3497, 0.325], ["O", 0.0969, 0.7596, 0.4402], ["O", 0.1549, 0.4668, 0.8569], ["O", 0.155, 0.152, 0.337], ["O", 0.321, 0.3513, 0.407], ["O", 0.6679, 0.6101, 0.5693], ["Ta", 0.6736, 0.221, 0.4352], ["Al", 0.0336, 0.3661, 0.8173], ["O", 0.4083, 0.7817, 0.5159], ["O", 0.2687, 0.4762, 0.3268], ["Ta", 0.5318, 0.4843, 0.8494], ["O", 0.9933, 0.4418, 0.6649], ["O", 0.7731, 0.196, 0.7368], ["H", 0.5476, 0.2773, 0.2028], ["H", 0.3397, 0.0317, 0.2322], ["H", 0.2365, 0.0258, 0.1949], ["H", 0.3841, 0.3272, 0.2417], ["H", 0.0356, 0.1325, 0.8186], ["H", 0.5884, 0.3701, 0.9164], ["H", 0.4567, 0.5876, 0.926], ["H", 0.7657, 0.5101, 0.8294]]}, "structure_after_r2scan": {"lattice_angstrom": [[10.97, 0.0, 0.0], [-5.485, 9.5, 0.0], [0.0, 0.0, 28.469]], "sites_fractional": [["W", 0.2178, 0.7626, 0.0602], ["S", 0.8841, 0.4294, 0.0049], ["S", 0.8845, 0.4289, 0.1153], ["W", 0.3832, 0.0948, 0.0601], ["S", 0.0509, 0.7622, 0.0051], ["S", 0.0514, 0.7632, 0.1155], ["W", 0.2172, 0.2622, 0.0595], ["S", 0.8841, 0.9286, 0.0049], ["S", 0.8847, 0.9295, 0.1151], ["W", 0.3843, 0.596, 0.0602], ["S", 0.0504, 0.2625, 0.0045], ["S", 0.0511, 0.2623, 0.1149], ["W", 0.5506, 0.9291, 0.0599], ["S", 0.2177, 0.596, 0.005], ["S", 0.2174, 0.5954, 0.1152], ["W", 0.5515, 0.4297, 0.0601], ["S", 0.2175, 0.0954, 0.0045], ["S", 0.2175, 0.0971, 0.1148], ["W", 0.7177, 0.7622, 0.0602], ["S", 0.385, 0.4298, 0.0051], ["S", 0.3838, 0.4286, 0.115], ["W", 0.8842, 0.0957, 0.0598], ["S", 0.5512, 0.7623, 0.0049], ["S", 0.5508, 0.7626, 0.1152], ["W", 0.7182, 0.2622, 0.0601], ["S", 0.3838, 0.9287, 0.0048], ["S", 0.3845, 0.929, 0.1152], ["W", 0.8844, 0.596, 0.0603], ["S", 0.5511, 0.2619, 0.0054], ["S", 0.5509, 0.2619, 0.1149], ["W", 0.0513, 0.9295, 0.06], ["S", 0.7181, 0.5962, 0.0052], ["S", 0.7176, 0.5957, 0.1156], ["W", 0.0508, 0.429, 0.0599], ["S", 0.7176, 0.0957, 0.0048], ["S", 0.7175, 0.0953, 0.1151], ["O", 0.665, 0.8341, 0.7538], ["Al", 0.1921, 0.7268, 0.3925], ["Al", 0.789, 0.5384, 0.5773], ["O", 0.0815, 0.558, 0.3682], ["O", 0.9894, 0.2542, 0.3588], ["Ta", 0.3413, 0.8542, 0.5537], ["O", 0.9424, 0.6409, 0.6086], ["O", 0.5223, 0.0831, 0.3864], ["O", 0.5601, 0.3399, 0.2344], ["O", 0.5266, 0.4019, 0.6458], ["Ta", 0.973, 0.0665, 0.3715], ["O", 0.4106, 0.5042, 0.8101], ["O", 0.3927, 0.0692, 0.2818], ["O", 0.5327, 0.2626, 0.454], ["O", 0.3217, 0.4385, 0.5675], ["O", 0.6487, 0.8089, 0.5076], ["O", 0.8279, 0.4474, 0.7402], ["O", 0.2846, 0.8124, 0.6187], ["Ta", 0.7209, 0.2736, 0.7775], ["O", 0.8433, 0.6002, 0.3462], ["O", 0.1042, 0.2959, 0.4955], ["O", 0.9935, 0.3491, 0.5671], ["Ta", 0.4337, 0.9834, 0.3309], ["O", 0.3813, 0.0175, 0.5224], ["Ta", 0.3047, 0.3066, 0.3269], ["O", 0.8315, 0.1696, 0.4379], ["Al", 0.1879, 0.2412, 0.4536], ["O", 0.5377, 0.5178, 0.4891], ["O", 0.5907, 0.5051, 0.3984], ["Al", 0.5566, 0.2825, 0.6128], ["O", 0.9288, 0.3888, 0.3061], ["Ta", 0.7371, 0.694, 0.5031], ["Al", 0.4717, 0.389, 0.4396], ["O", 0.9203, 0.808, 0.7671], ["O", 0.2676, 0.9457, 0.7984], ["O", 0.9552, 0.1082, 0.6965], ["Al", 0.5816, 0.0288, 0.6316], ["O", 0.6511, 0.5614, 0.7333], ["O", 0.3923, 0.2585, 0.8376], ["O", 0.0671, 0.3811, 0.7535], ["O", 0.6181, 0.8043, 0.4062], ["Ta", 0.0992, 0.7924, 0.6332], ["O", 0.2524, 0.8613, 0.3519], ["O", 0.0224, 0.1845, 0.8032], ["O", 0.3417, 0.7431, 0.4209], ["O", 0.4932, 0.1185, 0.6349], ["Al", 0.6368, 0.8549, 0.3443], ["O", 0.7798, 0.0335, 0.3431], ["O", 0.7454, 0.3733, 0.6015], ["Al", 0.1464, 0.325, 0.5577], ["O", 0.5722, 0.0021, 0.4623], ["O", 0.4697, 0.619, 0.6913], ["Al", 0.6985, 0.9302, 0.5568], ["O", 0.319, 0.2474, 0.4887], ["Al", 0.4299, 0.189, 0.5076], ["O", 0.2265, 0.9556, 0.2037], ["O", 0.5342, 0.135, 0.7897], ["Al", 0.3216, 0.5595, 0.8503], ["O", 0.5473, 0.9327, 0.579], ["O", 0.0188, 0.9043, 0.6515], ["O", 0.4342, 0.5496, 0.8932], ["O", 0.8171, 0.0876, 0.531], ["O", 0.651, 0.7115, 0.3251], ["Ta", 0.4743, 0.4513, 0.7002], ["O", 0.7995, 0.7103, 0.4434], ["Ta", 0.9003, 0.2514, 0.4967], ["O", 0.7987, 0.9153, 0.6024], ["O", 0.2642, 0.3424, 0.7013], ["Ta", 0.737, 0.6692, 0.3738], ["Ta", 0.506, 0.8151, 0.4554], ["O", 0.9011, 0.8422, 0.5334], ["O", 0.1525, 0.7048, 0.5349], ["O", 0.0051, 0.4622, 0.4722], ["Al", 0.0925, 0.4244, 0.3354], ["Al", 0.5419, 0.2431, 0.2843], ["Ta", 0.738, 0.7197, 0.7732], ["O", 0.4577, 0.2913, 0.7396], ["O", 0.89, 0.8742, 0.3688], ["O", 0.4988, 0.8617, 0.3174], ["Al", 0.8985, 0.4822, 0.3516], ["O", 0.1012, 0.6188, 0.7812], ["Ta", 0.0192, 0.6267, 0.4885], ["Ta", 0.1035, 0.2219, 0.7349], ["O", 0.7696, 0.1546, 0.6353], ["Ta", 0.9877, 0.9622, 0.5893], ["O", 0.6903, 0.645, 0.8361], ["Ta", 0.3633, 0.1498, 0.7854], ["O", 0.6086, 0.9359, 0.6777], ["O", 0.4957, 0.3001, 0.5572], ["O", 0.0893, 0.6952, 0.6933], ["O", 0.8485, 0.2995, 0.8237], ["O", 0.7407, 0.2786, 0.4961], ["O", 0.6485, 0.1756, 0.3045], ["O", 0.7784, 0.3234, 0.3831], ["O", 0.1862, 0.1211, 0.7595], ["Al", 0.4764, 0.4542, 0.5485], ["O", 0.2941, 0.287, 0.261], ["O", 0.139, 0.9114, 0.578], ["Ta", 0.0115, 0.5152, 0.7201], ["O", 0.5604, 0.4262, 0.9131], ["Al", 0.525, 0.7868, 0.714], ["O", 0.0419, 0.0927, 0.4316], ["O", 0.3811, 0.7911, 0.7394], ["O", 0.6684, 0.4064, 0.8209], ["Ta", 0.2744, 0.7792, 0.7901], ["O", 0.8394, 0.5736, 0.5166], ["O", 0.0882, 0.1534, 0.5815], ["Al", 0.8807, 0.3274, 0.6145], ["Al", 0.8081, 0.213, 0.3325], ["Al", 0.7839, 0.0791, 0.6892], ["O", 0.35, 0.7303, 0.8393], ["O", 0.4796, 0.318, 0.3274], ["O", 0.0828, 0.7371, 0.4359], ["O", 0.1479, 0.4432, 0.8567], ["O", 0.1408, 0.1262, 0.3371], ["O", 0.3093, 0.33, 0.4065], ["O", 0.6568, 0.5831, 0.5681], ["Ta", 0.6621, 0.1957, 0.4331], ["Al", 0.0251, 0.3465, 0.8169], ["O", 0.3969, 0.7549, 0.5143], ["O", 0.2581, 0.4511, 0.3249], ["Ta", 0.5286, 0.4647, 0.8498], ["O", 0.9825, 0.4164, 0.6644], ["O", 0.7598, 0.1707, 0.7353], ["H", 0.5879, 0.3228, 0.2045], ["H", 0.2986, 0.9966, 0.2279], ["H", 0.158, 0.9795, 0.2141], ["H", 0.3761, 0.3048, 0.2419], ["H", 0.0417, 0.1254, 0.8231], ["H", 0.6018, 0.3681, 0.9188], ["H", 0.4358, 0.5368, 0.9267], ["H", 0.7597, 0.4885, 0.8263]]}, "definitions": "The barrier for holes is the channel's valence edge less the insulator's, and that for electrons is the insulator's conduction edge less the channel's. By our own rule, the glass's valence edge passes over one filled level for every 20 anions, which in oxides usually puts it 0.2 to 0.7 eV under the highest, and with nitrogen can put it further. Its conduction edge passes over up to as many empty levels that are spread over fewer than ten atoms.", "run_times": ["r²SCAN and HSE06 on the channel in our DFT code, 2 runs (3 to 12 atoms): 22 to 28 s each on 16 vCPUs (AMD EPYC, Intel Xeon).", "melt, quench and vibrations of the glass with PET-MAD, 6 runs (108 atoms): 1,697 to 1,790 s each on 4 vCPUs (AMD EPYC).", "r²SCAN relaxation of the glass in our DFT code, 6 runs (108 atoms): 125 to 575 s each on 16 vCPUs (AMD EPYC).", "levels of the glass in our DFT code, once with HSE06 and twice with dielectric-dependent PBE0, 6 runs (108 atoms): 189 to 618 s each on 16 vCPUs (AMD EPYC, Intel Xeon).", "melt and quench of the film with PET-MAD, 16 runs (132 atoms): 754 to 1,590 s each on 4 vCPUs (Intel Xeon).", "relaxation of the sheet on the film with PET-MAD and D3, 16 runs (168 atoms): 321 to 772 s each on 4 vCPUs (AMD EPYC).", "r²SCAN+rVV10 relaxation of the stack in our DFT code, 16 runs (168 atoms): 78 to 304 s each on 16 vCPUs (AMD EPYC, Intel Xeon)."]}